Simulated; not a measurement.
{"formula": "Ba2CaF6", "space_group": "Immm", "property": "point defect", "of": {"defect": "interstitial Ca"}, "method": {"name": "DD-RSH-CAM supercell at one k-point, with the atoms held where r²SCAN left them after a search in PBEsol, and corrected for its size", "program": "VASP 6.6.1, with our DFT code for the band gap and the permittivities, and pydefect 0.10.1 for the correction"}, "notes": ["Charges from +2 to −2 were calculated, in a supercell of 72 atoms whose images lie 10.3 Å apart. There, at one mean-value k-point, away from Γ, VASP relaxed 14 defect structures with PBEsol, and then, with r²SCAN, the best at each charge that the defect held. A relaxation stops, often at its first step in the second functional, once it is predicted to gain under 4 meV more in the first or 8 meV in the second, and that gain is counted. One that runs out of steps may have up to 50 meV left. The size correction (after Kumagai and Oba) uses a static permittivity of 7.6 to 11.1 by axis.", "VASP then ran DD-RSH-CAM on four of the defect's structures and on the perfect cell, with the atoms held. Those are the states that were stable in r²SCAN or might become so, and the hybrid hasn't tested any other charge. The valence-band top is the perfect cell's highest level, moved by r²SCAN's step from its k-point to the true top, and the gap of 12.4 eV is DD-RSH-CAM's by our DFT code. DD-RSH-CAM's share of exact exchange falls from 100% at short range to 44% at long range, which is the inverse of the crystal's electronic permittivity, and is half way between at 0.3 Å.", "Only its likeliest places were calculated, so a lower one may have been missed.", "The remaining notes are on the crystal's structure and ground state.", "The gap of a halide in r²SCAN is typically 25 to 35% too narrow, by our tests."], "caution": "Some of these results are doubtful; see the notes after them.", "structure": {"cell": {"a": 4.219, "b": 5.993, "c": 12.493}, "sites": [["Ba", "4i", 0, 0, 0.3368], ["Ca", "2a", 0, 0, 0], ["F", "4h", 0, 0.278, 0.5], ["F", "8l", 0, 0.2347, 0.1536]], "relaxed_in": "r²SCAN", "starting_structure": "a calculated one from the Alexandria database"}, "values": {"stable_charges": null, "transition_levels": null}, "ground_state": {"method": "r²SCAN", "program": "our DFT code", "energy_above_hull_meV_per_atom": 43, "magnetic_order": "none"}, "notes_on_the_results": {"notes": ["Its levels in DD-RSH-CAM aren't settled, since not every run finished soundly.", "Counting from the valence-band top, the study from r²SCAN's energies, in HSE06's gap of 8.7 eV, has (+2/0) unsettled at 7.71 eV; (0/−1) at 7.86 eV. That puts (0/−1) 0.80 eV below HSE06's conduction-band bottom. Not all of that study's levels are settled.", "These further numbers aren't settled. By DD-RSH-CAM's own states, at +2, 0 and −1, (+2/−1) lies 1.81 eV below the conduction-band bottom."], "on_the_method": {"known_error": "This sort of defect wasn't checked systematically, but donors' levels deeper than 0.1 eV were 0.4 eV from measured ones on average, and anion vacancies' 0.2 eV."}}, "run_times": {"this_property": ["Our DFT code, r²SCAN DFPT permittivity and Born charges with their ground state (9 atoms, 64 k-points, further k-points of its own for the field's response): 10 s on 16 vCPUs (AMD EPYC).", "Our DFT code, RPA@r²SCAN dielectric matrix at one q-point with its ground state (9 atoms, 9 k-points, 659 empty bands, 150 eV screening cutoff): 27 s on 16 vCPUs (Intel Xeon).", "Our DFT code, DD-RSH-CAM single point (9 atoms, 48 k-points): 30 s on 16 vCPUs (Intel Xeon).", "Our DFT code, DD-RSH-CAM's screened stand-in single point with band energies (9 atoms, 48 k-points, bands at 5 k-points): 51 s on 16 vCPUs (Intel Xeon).", "Our DFT code, r²SCAN single point (9 atoms, 64 k-points): 6 s on 4 vCPUs (Intel Xeon).", "Our DFT code, HSE06 single point with band energies (9 atoms, 48 k-points, bands at 5 k-points): 29 s on 16 vCPUs (AMD EPYC).", "Our DFT code, r²SCAN single point with band energies (9 atoms, 135 k-points, bands at 4 k-points): 9 s on 4 vCPUs (Intel Xeon).", "Our DFT code, r²SCAN DFPT Γ-point phonons, permittivity and Born charges with their ground state (9 atoms, 64 k-points, further k-points of its own for the field's response): 17 s on 16 vCPUs (AMD EPYC).", "pydefect, finite-size charge corrections, 24 runs: 2 to 6 s each on 4 vCPUs, summing to 61 s.", "Its runs, timed or not, include those on the perfect crystal, and the semilocal search for the defect's structures."]}}